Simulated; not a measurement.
{"conductor": "Mo (bcc)", "boundary": "Σ7 (321)[-111] symmetric tilt boundary", "disorientation_deg": 38.2, "guest": "H", "series": ["The resistance that guests add to the Σ7 (321)[-111] symmetric tilt boundary of Mo (bcc)", "The resistance that H adds to conductors' grain boundaries"], "method": "Landauer transmission at zero bias between two semi-infinite perfect crystals, from plane-wave PAW DFT in our DFT code, in r²SCAN, PBEsol and LAK (the meta-GGA of Lebeda, Aschebrock and Kümmel), all on one structure. The junction's potential comes from a slab of 60 atoms, with about 15 Å or more of each crystal, k-points that span 38 Å or more, a Gaussian smearing of 0.1 eV and no search for lower electronic states. Each crystal's potential comes from a bulk run of its own. The plane waves fade out smoothly around 510 eV in r²SCAN, 480 eV in PBEsol and 570 eV in LAK. The conductance per area, G, is averaged over the electrons' energies at 300 K, with the atoms at rest, and is summed over 1,375 inequivalent k-points in r²SCAN, which the program refined. With G₁ and G₂ the perfect crystals' ballistic conductances, the specific resistance is 1/G − (1/G₁ + 1/G₂)/2, a formula that takes the arriving electrons' directions to be randomised. 1 fΩ m² is 10⁻¹⁵ Ω m². Those sizes and methods are of the cell with 5.38 guests per nm². The clean boundary has the same cutoffs, in its own repeat.", "structure_found_by": "The clean boundary is flat, ordered and at 0 K. 2,444 trials on interatomic potentials, ranked by the learned potential PET-MAD, proposed its forms. r²SCAN relaxed the best in a periodic bicrystal, whose boundaries are about 13 Å apart, and this is the lowest that ended soundly, or the simplest that ties with it. It was then set between two perfect crystals at r²SCAN's lattice, which were held at the offset of that bicrystal's grains, and r²SCAN relaxed the 20 Å between them again, in a slab with about 7 Å or more of each. At 1.08 guests per nm², a learned potential proposed the guest's sites, r²SCAN relaxed 7 of them, and the lowest sound one was taken. Each denser cell starts from that site in a smaller repeat, with no new search, so it needn't be the lowest form at its coverage, and whether it would form wasn't calculated. Every cell was relaxed as a bicrystal with guests at one of its two boundaries, whose grains could part and slide, and then between perfect crystals as the clean one was. The guests are an ordered array, and not a random one. The dilute guest had no moment over 0.1 μB, so no cell has spin.", "tests": "On 15 ordered grain boundaries in 11 conductors, 25 Å of each crystal in the slab changed the resistance by at most 0.5%. Relaxing a region about 10 Å thicker around each of those boundaries changed its resistance by at most 2%. As a second code, SIESTA with TBtrans repeated 200 of our smaller ordered boundaries in PBEsol, on the same structures and by the same formula. Of those, 95 had a guest, and 183 were drawn at random. It gave no result on 2 more. Our DFT code's whole resistance differed from SIESTA's by a median 1.3%, and by at most 20%. In seven null tests, in which the guest was the host's own atom in a shaken supercell, the resistance came within 1.5% of the clean boundary's, and our margin for a real change is twice that. Without the refined run, what the guests add in the main method moved by a median 0.2% of the clean boundary's resistance, and by at most 3%, in 51 cells of 19 cases. A null test at copper's coherent twin was then 3.6% off, so without that run the margin is 7% at a boundary that reflects under a tenth.", "lab_check": "We found no usable measurement of what a known amount of an impurity adds to a boundary's resistance. On elemental metals' clean boundaries this method missed its lab check, as in earlier studies, since real polycrystals resisted up to several times as much.", "the_dilute_site": {"about": "In r²SCAN, PBEsol and RPBE, on r²SCAN's structures, scaled to each method's lattice, at a fixed length and at 0 K. A negative energy favours the boundary over the guest's lowest site in the bulk. In 20 tests, twice the area moved such an energy by about 0.04 eV on average (3 to 6% of the mean size), and by 0.2 eV at most. The lab check above isn't of these energies.", "sort": "an added atom", "distance_from_the_boundary's_plane_A": 0.4, "segregation_energy_eV": {"r²SCAN": -0.81, "PBEsol": -0.82, "RPBE": -0.76}}, "by_coverage": [{"guests_per_nm2": 1.08, "guests'_spacing_along_their_rows_and_between_those_A": [9.3, 9.9], "doubts": ["Some of these results are doubtful; see the notes after them."], "results": {"r²SCAN": {"specific_resistance_fOhm_m2": 0.767, "conductance_per_fOhm_m2": 0.6224, "perfect_crystal's_ballistic_conductance_per_fOhm_m2": 1.19, "percent_of_channels_reflected": 47.8, "program's_estimate_of_the_k_sum's_error_in_the_conductance_percent": 0.8}, "PBEsol": {"specific_resistance_fOhm_m2": 0.739, "conductance_per_fOhm_m2": 0.6452, "perfect_crystal's_ballistic_conductance_per_fOhm_m2": 1.23, "percent_of_channels_reflected": 47.7, "program's_estimate_of_the_k_sum's_error_in_the_conductance_percent": 0.7}, "LAK": {"specific_resistance_fOhm_m2": 0.806, "conductance_per_fOhm_m2": 0.5959, "perfect_crystal's_ballistic_conductance_per_fOhm_m2": 1.15, "percent_of_channels_reflected": 48.0, "program's_estimate_of_the_k_sum's_error_in_the_conductance_percent": 0.7}}, "clean_boundary's_specific_resistance_fOhm_m2": {"r²SCAN": 0.767, "PBEsol": 0.739, "LAK": 0.802}, "added_resistance_fOhm_m2": {"r²SCAN": 0.001, "PBEsol": 0.0, "LAK": 0.004}, "added_as_percent_of_the_clean": {"r²SCAN": 0, "PBEsol": 0, "LAK": 1}, "agreement": "The change is within our margin of 3% in every method.", "in_r²SCAN": {"guest's_neighbours_within_1.25_times_its_shortest_bonds_A": {"Mo": [1.93, 1.96, 2.02, 2.08]}, "widening_over_the_clean_boundary_A": 0.02, "grains'_slide_from_the_start_A": 0.08, "largest_change_in_a_distance_under_3.5_A_from_the_start_A": 0.04, "guest's_Bader_charge_e": -0.5}, "notes_on_the_results": {"doubts": ["In r²SCAN and PBEsol and LAK this cell or the clean one lacks the second, refined self-consistent run, so their difference is less sure.", "In the transmission's longer slab r²SCAN leaves a force of 0.11 eV/Å on a relaxed atom."]}}, {"guests_per_nm2": 2.69, "guests'_spacing_along_their_rows_and_between_those_A": [5.5, 6.8], "doubts": ["Some of these results are doubtful; see the notes after them."], "results": {"r²SCAN": {"specific_resistance_fOhm_m2": 0.772, "conductance_per_fOhm_m2": 0.6201, "perfect_crystal's_ballistic_conductance_per_fOhm_m2": 1.19, "percent_of_channels_reflected": 47.9, "program's_estimate_of_the_k_sum's_error_in_the_conductance_percent": 0.7}, "PBEsol": {"specific_resistance_fOhm_m2": 0.744, "conductance_per_fOhm_m2": 0.6428, "perfect_crystal's_ballistic_conductance_per_fOhm_m2": 1.23, "percent_of_channels_reflected": 47.8, "program's_estimate_of_the_k_sum's_error_in_the_conductance_percent": 0.7}, "LAK": {"specific_resistance_fOhm_m2": 0.806, "conductance_per_fOhm_m2": 0.5954, "perfect_crystal's_ballistic_conductance_per_fOhm_m2": 1.14, "percent_of_channels_reflected": 48.0, "program's_estimate_of_the_k_sum's_error_in_the_conductance_percent": 0.7}}, "clean_boundary's_specific_resistance_fOhm_m2": {"r²SCAN": 0.767, "PBEsol": 0.739, "LAK": 0.802}, "added_resistance_fOhm_m2": {"r²SCAN": 0.006, "PBEsol": 0.006, "LAK": 0.004}, "added_as_percent_of_the_clean": {"r²SCAN": 1, "PBEsol": 1, "LAK": 1}, "agreement": "The change is within our margin of 3% in every method.", "in_r²SCAN": {"guest's_neighbours_within_1.25_times_its_shortest_bonds_A": {"Mo": [1.93, 1.98, 2.03, 2.09]}, "widening_over_the_clean_boundary_A": 0.06, "grains'_slide_from_the_start_A": 0.13, "largest_change_in_a_distance_under_3.5_A_from_the_start_A": 0.08, "guest's_Bader_charge_e": -0.5}, "notes_on_the_results": {"doubts": ["In r²SCAN and PBEsol and LAK this cell or the clean one lacks the second, refined self-consistent run, so their difference is less sure.", "In the transmission's longer slab r²SCAN leaves a force of 0.12 eV/Å on a relaxed atom."]}}, {"guests_per_nm2": 5.38, "guests'_spacing_along_their_rows_and_between_those_A": [2.7, 6.8], "doubts": ["Some of these results are doubtful; see the notes after them."], "results": {"r²SCAN": {"specific_resistance_fOhm_m2": 0.817, "conductance_per_fOhm_m2": 0.6039, "perfect_crystal's_ballistic_conductance_per_fOhm_m2": 1.19, "percent_of_channels_reflected": 49.4, "program's_estimate_of_the_k_sum's_error_in_the_conductance_percent": 0.7}, "PBEsol": {"specific_resistance_fOhm_m2": 0.782, "conductance_per_fOhm_m2": 0.6275, "perfect_crystal's_ballistic_conductance_per_fOhm_m2": 1.23, "percent_of_channels_reflected": 49.1, "program's_estimate_of_the_k_sum's_error_in_the_conductance_percent": 0.7}, "LAK": {"specific_resistance_fOhm_m2": 0.855, "conductance_per_fOhm_m2": 0.579, "perfect_crystal's_ballistic_conductance_per_fOhm_m2": 1.15, "percent_of_channels_reflected": 49.5, "program's_estimate_of_the_k_sum's_error_in_the_conductance_percent": 0.7}}, "clean_boundary's_specific_resistance_fOhm_m2": {"r²SCAN": 0.767, "PBEsol": 0.739, "LAK": 0.802}, "added_resistance_fOhm_m2": {"r²SCAN": 0.051, "PBEsol": 0.043, "LAK": 0.053}, "added_as_percent_of_the_clean": {"r²SCAN": 7, "PBEsol": 6, "LAK": 7}, "agreement": "All 3 methods with a value have it raise the resistance, by 6% to 7%.", "in_r²SCAN": {"guest's_neighbours_within_1.25_times_its_shortest_bonds_A": {"Mo": [1.94, 2.03, 2.04, 2.14]}, "widening_over_the_clean_boundary_A": 0.09, "grains'_slide_from_the_start_A": 0.3, "largest_change_in_a_distance_under_3.5_A_from_the_start_A": 0.19, "guest's_Bader_charge_e": -0.48}, "notes_on_the_results": {"doubts": ["In r²SCAN and PBEsol and LAK this cell or the clean one lacks the second, refined self-consistent run, so their difference is less sure.", "In the transmission's longer slab r²SCAN leaves a force of 0.11 eV/Å on a relaxed atom."]}}], "the_boundary": {"about": "In r²SCAN, for the clean boundary in the periodic bicrystal. A bond joins atoms within 3.8 Å. An atom is disturbed if its neighbours lie, as a root mean square, over a tenth of the shortest bond from their places in either grain.", "lattice_constants_A": [3.151, 3.151, 3.151], "energy_J_m2": 1.988, "excess_volume_A3_per_A2": 0.24, "repeat's_area_A2": 18.6, "the_boundary's_plane_is": "no mirror or glide plane", "disturbed_atoms_per_nm2": 32.3, "net_bonds_missing_per_nm2": 10.8, "shortest_distances_A": {"bicrystal": {"Mo–Mo": 2.5}, "bulk": {"Mo–Mo": 2.73}}}, "structure_at_5.38_guests_per_nm2": {"guest's_place_among_the_atoms_between_counted_from_0": 11, "repeat_in_the_plane_A": [[2.7287, 0.0, 0.0], [-0.9096, 6.8065, 0.0]], "lower_crystal": {"fills_the_heights_below_A": 3.261, "vectors_A": [[2.7287, 0.0, 0.0], [-0.9096, 6.8065, 0.0], [-0.9096, 2.4309, 0.8421]], "atoms_A": [["Mo", -0.013, 4.566, 6.208]]}, "atoms_between_A": [["Mo", 1.806, 4.073, 3.685], ["Mo", 0.89, 6.507, 4.517], ["Mo", 0.886, 2.129, 5.365], ["Mo", -0.022, 4.553, 6.198], ["Mo", -0.025, 0.194, 7.047], ["Mo", 1.803, 2.617, 7.918], ["Mo", 0.895, 5.034, 8.684], ["Mo", 0.885, 0.685, 9.581], ["Mo", 0.008, 3.058, 10.506], ["Mo", 1.76, 5.489, 11.074], ["Mo", 1.838, 1.032, 12.176], ["H", 2.064, 2.929, 12.533], ["Mo", -0.15, 5.465, 13.432], ["Mo", 0.703, 2.967, 14.041], ["Mo", 1.584, 0.583, 14.978], ["Mo", 1.618, 4.94, 15.851], ["Mo", -0.213, 2.531, 16.608], ["Mo", 0.696, 0.1, 17.495], ["Mo", 0.701, 4.462, 18.334], ["Mo", 1.598, 2.036, 19.167], ["Mo", 1.598, 6.406, 20.016], ["Mo", -0.221, 3.973, 20.858], ["Mo", 0.69, 1.547, 21.701], ["Mo", 0.696, 5.921, 22.535]], "upper_crystal": {"fills_the_heights_above_A": 22.957, "vectors_A": [[-2.7287, 0.0, 0.0], [0.9096, -6.8065, 0.0], [0.9096, -2.4309, 0.8421]], "atoms_A": [["Mo", 1.598, 2.033, 19.168]]}}, "run_times": ["r²SCAN relaxation between two leads, in our DFT code, 2 runs (39 to 40 atoms): 66 to 156 s each on 16 vCPUs (AMD EPYC, Intel Xeon 6975P-C).", "r²SCAN relaxation of a bicrystal and its third vector, in our DFT code, 2 runs (150 to 151 atoms): 277 to 549 s each on 32 vCPUs (AMD EPYC, Intel Xeon).", "r²SCAN relaxation between two leads, in our DFT code, 2 runs (79 to 196 atoms): 158 to 742 s each on 32 vCPUs (AMD EPYC 9755, Intel Xeon).", "r²SCAN transmission in our DFT code (296 atoms): 664 s on one H100.", "PBEsol transmission in our DFT code (296 atoms): 618 s on one H100.", "LAK transmission in our DFT code (296 atoms): 794 s on one H100.", "r²SCAN transmission in our DFT code, 2 runs (59 to 60 atoms): 1,249 to 2,461 s each on 16 vCPUs (AMD EPYC, Intel Xeon).", "PBEsol transmission in our DFT code, 2 runs (59 to 60 atoms): 1,683 to 1,718 s each on 16 vCPUs (Intel Xeon 6975P-C).", "LAK transmission in our DFT code, 2 runs (59 to 60 atoms): 2,984 to 6,617 s each on 16 vCPUs (AMD EPYC 9755, Intel Xeon).", "r²SCAN relaxation of a bicrystal and its third vector, in our DFT code, 4 runs (30 to 61 atoms): 59 to 409 s each on 16 vCPUs (AMD EPYC, AMD EPYC 9R45, Intel Xeon, Intel Xeon 6975P-C).", "r²SCAN transmission in our DFT code (119 atoms): 7,076 s on 32 vCPUs (Intel Xeon).", "PBEsol transmission in our DFT code (119 atoms): 3,750 s on 32 vCPUs (Intel Xeon).", "LAK transmission in our DFT code (119 atoms): 2,474 s on 32 vCPUs (Intel Xeon)."]}